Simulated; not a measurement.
{"formula": "K2CuMnCl6", "space_group": "I4/mmm", "property": "band gap", "method": {"name": "HSE06, without phonons or spin–orbit coupling", "program": "dft", "known_error": "In our tests on 44 magnetic insulators of 3d metals, HSE06 missed the measured gap, mostly an edge of absorption, by 0.7 eV on average, and was usually too wide."}, "notes": ["The least direct gap is taken within one spin.", "HSE06's band edges were sought on its k-mesh, at points where the ground state's bands lie at or near their edges, and where its own levels pointed to a narrower gap. So a place that symmetry doesn't fix is usually taken from those bands, and is only rough.", "HSE06 can hold up moments and open a false gap in a compound that is really a metal, as many with one d electron or a mixed valence are.", "Coordinates of k are in the reciprocal axes of the conventional cell.", "The remaining notes are on the crystal's structure and ground state.", "r²SCAN binds monovalent Cu in halides too weakly against divalent Cu and the metal, by 0.3 to 0.5 eV for each Cu atom in our tests against measurement. So it makes the real CuCl, CuBr and CuI unstable, and halides with less Cu too stable.", "r²SCAN+U can choose the wrong magnetic order, or give one to a crystal that really has none."], "caution": "The crystal's structure or ground state is in some doubt; see the notes after the results.", "values": {"band_gap_eV": 1.34, "gap_type": "indirect", "valence_top_at": "Γ", "conduction_bottom_at": "near k = (0.5, 0, 0)", "least_direct_gap_eV": 1.61, "least_direct_gap_at": "near k = (0.4, 0, 0)", "sizes_of_the_largest_moments_within_atomic_spheres_μB": {"Mn": 4.34, "Cu": 0.59}}, "structure": {"cell": {"a": 6.848, "c": 10.297}, "sites": [["K", "4d", 0, 0.5, 0.25], ["Cu", "2a", 0, 0, 0], ["Mn", "2b", 0, 0, 0.5], ["Cl", "4e", 0, 0, 0.2664], ["Cl", "8h", 0.2392, 0.2392, 0]], "relaxed_in": "r²SCAN+U (U = 1.7 eV on Mn)", "starting_structure": "a calculated one from the Alexandria database"}, "ground_state": {"method": "r²SCAN+U", "program": "dft", "energy_above_hull_meV_per_atom": 20, "band_gap_eV": 0.07, "magnetic_order": "ferrimagnetic"}, "notes_on_the_results": {"notes": ["Both edges belong to the majority spin.", "The remaining notes are on the crystal's structure and ground state.", "The crystal's relaxation began in space group Fm-3m with 10 atoms in the primitive cell, and didn't keep that symmetry.", "The gap depends on the magnetic order: on the k-points of the final runs in r²SCAN+U, an order with opposed spins at +10.7 meV per Mn has a gap of about 0.6 eV, where the given order has none."]}, "run_times": {"this_property": ["HSE06 single point with band energies, 3 runs (10 atoms, 3×3×3 k-mesh, spin-polarised): from 33 s (bands at 10 k-points) to 39 s (bands at 11 k-points) on 16 vCPUs (Intel Xeon), summing to 1.8 min."]}}